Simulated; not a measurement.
{"formula": "Ta5Mo4Pd", "space_group": "P4/mmm", "property": "Bader charges", "method": {"name": "r²SCAN, with Bader's analysis of the density", "program": "our DFT code", "known_error": "In our tests on over 100 crystals, our DFT code's and VASP's mean charges of an element differed by 0.01 e in the median, and by about 0.3 e at most, in perchlorates, where our DFT code's match a calculation with all the electrons."}, "notes": ["Sites are numbered by element in the order of the structure's list, and are given only where an element's atoms differ by 0.05 e or more.", "A Bader charge is not an oxidation state: in a salt it's usually smaller, and in an alloy it also counts how the atoms share the space.", "Our own script averages the atoms' charges, and gives any maximum of the density on a bond between two like atoms of a non-metal or metalloid to those atoms.", "Electrons between the atoms, as in an electride, count as an atom's unless the density has a maximum there.", "The values leave out spin–orbit coupling."], "structure": {"cell": {"a": 3.237, "c": 15.904}, "sites": [["Ta", "1a", 0, 0, 0], ["Ta", "2g", 0, 0, 0.2009], ["Ta", "2g", 0, 0, 0.3961], ["Mo", "2h", 0.5, 0.5, 0.1006], ["Mo", "2h", 0.5, 0.5, 0.3037], ["Pd", "1d", 0.5, 0.5, 0.5]], "relaxed_in": "r²SCAN", "starting_structure": "a calculated one from the Alexandria database"}, "values": {"mean_charges_e": {"Ta": 0.7, "Mo": -0.57, "Pd": -1.2}, "charges_of_unlike_sites_e": {"Ta1": 0.57, "Ta2": 0.6, "Ta3": 0.85}, "mean_basin_volumes_Å3": {"Ta": 15.4, "Mo": 17.7, "Pd": 19.1}}, "ground_state": {"method": "r²SCAN", "program": "our DFT code", "energy_above_hull_meV_per_atom": 35, "magnetic_order": "none"}, "run_times": {"this_property": ["Our DFT code, r²SCAN single point with Bader charges (10 atoms, 512 k-points): 41 s on 4 vCPUs (AMD EPYC)."]}}